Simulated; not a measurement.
{"formula": "InVSe3", "space_group": "P2_1/m", "property": "effective masses", "method": {"name": "r²SCAN without spin–orbit coupling or phonons, as the bare bands' conductivity masses, averaged over each edge's carriers at 300 K", "program": "The DFT code and BoltzTraP2 26.3.1", "known_error": "We have no test on magnets or on bands as narrow as its holes', whose masses depend strongly on the functional, and whose real carriers often hop as small polarons."}, "notes": ["A carrier's mass is the harmonic mean over directions.", "The distance to the next band is the least at one k-point, among the states within 0.1 eV of the edge.", "Spin–orbit coupling on its heavy atoms can change the masses markedly.", "The moments are held in their order, which a real crystal may have lost at 300 K. Another order, even of nearly the same energy, can halve or double a heavy mass.", "The remaining notes are on the crystal's structure and ground state.", "r²SCAN can choose the wrong magnetic order, or give one to a crystal that really has none."], "caution": "Some of these results are doubtful; see the notes after them.", "structure": {"cell": {"a": 6.89, "b": 3.898, "c": 9.008, "beta": 94.38}, "sites": [["In", "2e", 0.1764, 0.25, 0.3993], ["V", "2e", 0.4213, 0.25, 0.8682], ["Se", "2e", 0.0687, 0.25, 0.6803], ["Se", "2e", 0.5203, 0.25, 0.3194], ["Se", "2e", 0.7379, 0.25, 0.9958]], "relaxed_in": "r²SCAN", "starting_structure": "a calculated one from the Alexandria database"}, "values": {"electron_mass_mₑ": 0.53, "electron_masses_by_direction_mₑ": {"at 11° from a": 0.31, "along b": 0.55, "at 11° from the normal to the ab plane": 1.6}, "electron_density_of_states_mass_mₑ": 0.88, "effective_density_of_conduction_states_at_300_K_per_cm3": 2.1e+19, "distance_to_the_next_conduction_band_of_its_spin_eV": 0.37, "hole_mass_mₑ": 4.2, "hole_masses_by_direction_mₑ": {"along b": 1.8, "at 11° from [101]": 9.7, "at 5° from [10−1]": 21}, "hole_density_of_states_mass_mₑ": 3.7, "effective_density_of_valence_states_at_300_K_per_cm3": 1.8e+20, "distance_to_the_next_valence_band_of_its_spin_eV": 0.28}, "ground_state": {"method": "r²SCAN", "program": "dft", "energy_above_hull_meV_per_atom": 54, "magnetic_order": "antiferromagnetic"}, "notes_on_the_results": {"notes": ["The gap of these bands, 0.39 eV, is well under HSE06's, 0.93, but HSE06 can overstate the gaps of such compounds, so either may be the nearer.", "The real crystal may be a metal, without these band edges.", "The magnetic cell is twice as large as the crystal's primitive cell. That folds the bands, so the next band can be the same one, brought from another wavevector.", "The remaining notes are on the crystal's structure and ground state.", "Without a U, the gap in r²SCAN of a compound with moments on an open d shell can be several times too narrow."]}, "run_times": {"this_property": ["r²SCAN single point with band energies, 7 runs (20 atoms, 210 k-points, spin-polarised): from 53 s (bands at 1 k-point) to 2.5 min (bands at 320 k-points) on 16 vCPUs (AMD EPYC), summing to 13 min.", "BoltzTraP2, band interpolation and Boltzmann transport (20 atoms, 10 bands, 608 irreducible k-points): 17 s on 4 vCPUs (AMD EPYC).", "Together these used 3.4 vCPU-hours."]}}